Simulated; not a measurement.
{"formula": "LaCo3Cr4O12", "space_group": "Im-3", "property": "orbital make-up of the electronic states", "method": {"name": "r²SCAN+U (U = 2.3 eV on Co and 1 eV on Cr), with Löwdin's projections of the states", "program": "our DFT code", "known_error": "In our tests on eleven compounds of Cr to Ni, VASP's U, which acts on other orbitals than our DFT code's, gave the d states 1 to 9 points more of the valence edge, in one made the lowest empty state another band's, and moved the d states' centre up by up to 0.4 eV and the anion's p down by up to 0.6 in the five where those were compared, while another choice of orbitals often changes a share by 10 to 60% of itself."}, "notes": ["Our DFT code projects the states on free atoms' orbitals, made orthogonal by Löwdin's method, and our own script averages over energy, so counts and shares are approximate.", "A shell's centre is the mean energy of the middle 80% of its filled states, over all its element's atoms, and its marks are the means around their 10% and 90% points. Its count includes its share of the bonds, so a formally empty shell has one too.", "What a shell has below the lowest energy that is counted, as in the 2s bands of N, O and F, is left out, so its count can be short.", "Energies are from the valence-band top, and states are counted down to −12 eV. A shell may have gaps between its marks, so its centre is a mean and needn't be a level. Weight in a distant band can pull a mark far out, and the centre too.", "The U lowers the filled states of the shell that it acts on and raises the empty ones, so these figures depend on its size.", "The shares of the highest filled and the lowest empty state are means over any states that are degenerate with them. Those within 0.3 eV can differ, since a flatter band nearby can outweigh that state.", "The rest of the states lies in shells that aren't named, such as most elements' outer s, or in no orbital, as between the atoms. Most metals' empty p shells aren't projected on, so their neighbours' counts and shares take in part of that weight.", "The d shell of La is wide enough to take in part of the neighbours' states, so its weight in the filled states can be too high.", "The f shell of La is empty in the free atom, so its count is mixed in from other states, and its weight in the filled states depends much on the projection.", "The remaining notes are on the crystal's structure and ground state.", "In our tests on oxides, the gap in r²SCAN with a U missed measured ones by 0.5 eV on average, and was about as often too wide as too narrow.", "r²SCAN+U can choose the wrong magnetic order, or give one to a crystal that really has none."], "caution": "The crystal's structure or ground state is in some doubt; see the notes after the results.", "structure": {"cell": {"a": 7.349}, "sites": [["La", "2a", 0, 0, 0], ["Co", "6b", 0, 0.5, 0.5], ["Cr", "8c", 0.25, 0.25, 0.25], ["O", "24g", 0, 0.1746, 0.312]], "relaxed_in": "r²SCAN+U (U = 2.3 eV on Co and 1 eV on Cr)", "starting_structure": "a calculated one from the Alexandria database"}, "values": {"filled_shells": {"La 5d": {"electrons_per_atom": 1.2, "centre_eV": -3.98, "lower_mark_eV": -6.2, "upper_mark_eV": -1.7}, "La 4f": {"electrons_per_atom": 0.2, "centre_eV": -2.74, "lower_mark_eV": -5.6, "upper_mark_eV": -0.7}, "Co 3d": {"electrons_per_atom": 7.1, "centre_eV": -3.56, "lower_mark_eV": -6.1, "upper_mark_eV": -1.5}, "Cr 3d": {"electrons_per_atom": 4.1, "centre_eV": -2.45, "lower_mark_eV": -5.6, "upper_mark_eV": -0.4}, "O 2p": {"electrons_per_atom": 5.0, "centre_eV": -3.73, "lower_mark_eV": -6.0, "upper_mark_eV": -1.4}}, "shares_within_0.3_eV_of_the_valence_band_top_percent": {"Cr 3d": 50, "O 2p": 45, "Co 3d": 2, "the rest": 3}, "shares_within_0.3_eV_of_the_conduction_band_bottom_percent": {"O 2p": 45, "Co 3d": 36, "Cr 3d": 12, "La 5d": 1, "the rest": 5}, "shares_of_the_highest_filled_state_percent": {"Cr 3d": 51, "O 2p": 45, "La 5d": 1, "Co 3d": 1, "the rest": 2}, "shares_of_the_lowest_empty_state_percent": {"O 2p": 46, "Co 3d": 37, "Cr 3d": 11, "La 5d": 1, "the rest": 5}}, "ground_state": {"method": "r²SCAN+U", "program": "our DFT code", "energy_above_hull_meV_per_atom": 62, "magnetic_order": "antiferromagnetic"}, "notes_on_the_results": {"notes": ["The remaining notes are on the crystal's structure and ground state.", "The electrons with a U may settle in several states, and this is the lowest that a search found in this cell."]}, "run_times": {"this_property": ["Our DFT code, r²SCAN+U single point with density of states (40 atoms, 4×4×4 k-mesh, 8×8×8 k-mesh for the density of states, spin-polarised): 1.8 min on 16 vCPUs (AMD EPYC)."]}}